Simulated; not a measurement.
{"material": "amorphous MgO on monolayer WSe₂", "family": "amorphous insulators on monolayer channels", "design": {"channel": "WSe2", "host": "Mg", "guest": "Mg", "share": 0.2, "nitrogen": 0}, "what": "one periodic stack of amorphous MgO and monolayer WSe₂, with two interfaces", "formula": "Mg78W12H8O82Se24", "method": "A stack is periodic, with one perfect trigonal prismatic sheet of 12 formula units between the two faces of a film of the insulator. The film was melted and quenched alone by the learned potential PET-MAD, with every mass set to 25 u, and four hydrogens on each face, which extra anions balance (two H₂O in an oxide). Restraints kept it within 21 Å, the anions apart, and each hydrogen on an anion near its face. That potential, with D3's dispersion, laid the sheet on the film and set the stack's height. Then r²SCAN+rVV10 relaxed its atoms for up to about eight steps at Γ, and r²SCAN at one other k-point lined up the sheet and the film's middle by the potentials at their atoms. The insulator's edges are medians over 6 cells of the glass alone, which PET-MAD quenched and r²SCAN relaxed. They are from PBE0 with 1/ε∞ of exact exchange, in one snapshot of PET-MAD's zero-point and 300 K vibrations. The sheet is cut from the 2H crystal, as r²SCAN+rVV10 relaxes that. Its edges are the free sheet's in HSE06, each moved as spin–orbit coupling moves r²SCAN's. The code is our DFT code, but for the crystal, the spin–orbit shifts and the glass's ε∞, which are VASP's.", "check_against_measurements": {"summary": "This method failed its check, against 20 barriers for holes by photoemission on MoS₂ and WS₂ of one or more layers. A change of insulator was 1.31 eV off (root mean square), where 0.5 was allowed and predicting no change gives 1.28. The values were 1.0 eV off, and the worst, one each of TiO₂ and ZnO, 2.5 eV. Three changes of channel on silica were 0.95 eV off, against 0.57. Six conduction edges by internal photoemission were from 0.4 eV too low to 1.4 eV too high. These figures are from before hydrogen was tethered to the anions in the melt. The channel's gap, which the barrier for electrons subtracts, is unchecked, as are the density, the permittivity and the bonds.", "properties": {}}, "caveats": ["The barriers rest on the dipoles of the film's faces, which the potential and the assumed amount of hydrogen set, and the standard errors leave that out. The potential feels no long-range field, and nothing keeps a film unpolarised. So a stack's barriers are for the film's middle, between faces whose own can differ by 2 eV. An insulator that is grown on a sheet may meet it quite differently, and its screening of the sheet's gap isn't included.", "A stack has a gap if r²SCAN gives it over 0.3 eV at its one k-point. The others are averaged in, and the mean is unsound if they are the majority.", "By our own rule, a cell is partly crystallised if its cations' strongest Bragg peak is over half a perfect crystal's. Glassy ones have 0.15 to 0.4 of it, and some lie between.", "The hybrid's gaps of these glasses can miss those of real films by about 2 eV either way. Silica's is 9.9 eV against a measured 8.9 (Afanas'ev and Stesmans, 2000).", "The quick quench leaves defects in some films, such as molecules of water, or silicon with under four anions."], "this_stack": {"electron_barrier_ev": 1.889, "hole_barrier_ev": 2.009, "r2scan_gap_at_one_k_point_ev": 1.868}, "mean_of_all_stacks": {"electron_barrier_ev": 2.103, "hole_barrier_ev": 1.795, "percent_with_a_gap": 100.0}, "partly_crystallised": false, "strongest_bragg_peak_of_the_cations": 0.212, "closest_pair_across_without_hydrogen": {"atoms": "Se–O", "angstrom": 2.96}, "hydrogens_on_no_anion": 0, "oxygens_with_two_or_more_hydrogens": 0, "quench_ps": 15.3, "structure_from_learned_potential": {"lattice_angstrom": [[11.424, 0.0, 0.0], [-5.712, 9.894, 0.0], [0.0, 0.0, 25.335]], "sites_fractional": [["W", 0.1615, 0.6921, 0.0615], ["Se", 0.826, 0.3607, 0.9986], ["Se", 0.827, 0.3586, 0.1279], ["W", 0.3284, 0.0247, 0.0615], ["Se", 0.9943, 0.6912, 0.996], ["Se", 0.9964, 0.6926, 0.1276], ["W", 0.1612, 0.192, 0.062], ["Se", 0.8283, 0.8585, 0.9966], ["Se", 0.8287, 0.8572, 0.1254], ["W", 0.3265, 0.5241, 0.0607], ["Se", 0.9949, 0.1919, 0.9965], ["Se", 0.9933, 0.1906, 0.1275], ["W", 0.4941, 0.8596, 0.0605], ["Se", 0.1594, 0.5242, 0.996], ["Se", 0.1621, 0.5258, 0.1274], ["W", 0.4933, 0.3577, 0.0613], ["Se", 0.1608, 0.0245, 0.997], ["Se", 0.1621, 0.0252, 0.1275], ["W", 0.6602, 0.6901, 0.0607], ["Se", 0.3267, 0.3572, 0.9954], ["Se", 0.3271, 0.3592, 0.127], ["W", 0.8276, 0.0258, 0.0614], ["Se", 0.4939, 0.6912, 0.9948], ["Se", 0.4937, 0.6925, 0.1246], ["W", 0.6596, 0.1914, 0.0619], ["Se", 0.3272, 0.8579, 0.9954], ["Se", 0.3286, 0.8585, 0.127], ["W", 0.8277, 0.5273, 0.0627], ["Se", 0.494, 0.1911, 0.9956], ["Se", 0.4936, 0.1916, 0.1275], ["W", 0.9959, 0.8574, 0.0617], ["Se", 0.6611, 0.5242, 0.9957], ["Se", 0.6586, 0.5246, 0.1273], ["W", 0.9944, 0.3586, 0.0623], ["Se", 0.6623, 0.0268, 0.9954], ["Se", 0.6599, 0.0247, 0.1266], ["Mg", 0.8993, 0.7079, 0.8298], ["Mg", 0.6591, 0.6684, 0.2589], ["Mg", 0.7951, 0.4084, 0.8662], ["O", 0.2287, 0.3082, 0.7139], ["O", 0.9719, 0.4561, 0.4874], ["O", 0.5887, 0.099, 0.8509], ["O", 0.114, 0.5713, 0.7664], ["O", 0.286, 0.1523, 0.8812], ["Mg", 0.0241, 0.3746, 0.4302], ["O", 0.3063, 0.4862, 0.5091], ["Mg", 0.8694, 0.4274, 0.3484], ["Mg", 0.8185, 0.5171, 0.2639], ["Mg", 0.0422, 0.6701, 0.7232], ["O", 0.3547, 0.6978, 0.3039], ["O", 0.5283, 0.0825, 0.5448], ["Mg", 0.7811, 0.1567, 0.8428], ["O", 0.0028, 0.5906, 0.308], ["O", 0.8886, 0.28, 0.3767], ["Mg", 0.9458, 0.4521, 0.6176], ["O", 0.6126, 0.024, 0.3257], ["O", 0.7963, 0.0215, 0.7996], ["Mg", 0.7163, 0.116, 0.3903], ["O", 0.316, 0.2624, 0.2795], ["Mg", 0.7931, 0.8765, 0.3757], ["O", 0.1256, 0.2766, 0.4312], ["O", 0.9519, 0.5801, 0.8563], ["O", 0.7947, 0.4978, 0.4], ["Mg", 0.6665, 0.6705, 0.7254], ["Mg", 0.7327, 0.8294, 0.8385], ["Mg", 0.6841, 0.5894, 0.4772], ["Mg", 0.2057, 0.382, 0.5745], ["Mg", 0.6004, 0.8017, 0.4506], ["O", 0.8991, 0.8771, 0.5754], ["Mg", 0.4277, 0.6686, 0.5374], ["Mg", 0.2329, 0.2724, 0.839], ["O", 0.1894, 0.1079, 0.3734], ["Mg", 0.5785, 0.5249, 0.6074], ["Mg", 0.4133, 0.9017, 0.3057], ["O", 0.5078, 0.9923, 0.6469], ["O", 0.6396, 0.2266, 0.7122], ["O", 0.5703, 0.3392, 0.6175], ["O", 0.8207, 0.3199, 0.8], ["O", 0.127, 0.7542, 0.4617], ["O", 0.1264, 0.366, 0.296], ["Mg", 0.4458, 0.9092, 0.8447], ["O", 0.1281, 0.4946, 0.5969], ["Mg", 0.6564, 0.0475, 0.496], ["O", 0.4531, 0.7244, 0.6136], ["Mg", 0.7554, 0.6314, 0.3643], ["O", 0.0383, 0.0106, 0.4781], ["Mg", 0.0867, 0.0478, 0.5544], ["O", 0.3786, 0.422, 0.6164], ["Mg", 0.4696, 0.1807, 0.8679], ["O", 0.9369, 0.8199, 0.3668], ["O", 0.6653, 0.842, 0.7179], ["O", 0.0893, 0.3094, 0.8137], ["O", 0.2751, 0.8837, 0.8634], ["O", 0.4483, 0.562, 0.241], ["O", 0.8965, 0.8522, 0.8711], ["O", 0.4376, 0.8985, 0.7608], ["O", 0.662, 0.6879, 0.4181], ["O", 0.2122, 0.7532, 0.6766], ["Mg", 0.468, 0.1887, 0.5039], ["O", 0.5847, 0.8606, 0.5219], ["Mg", 0.1398, 0.7086, 0.8368], ["Mg", 0.4896, 0.6528, 0.3604], ["O", 0.4182, 0.7083, 0.424], ["Mg", 0.8719, 0.8757, 0.6505], ["O", 0.757, 0.973, 0.627], ["O", 0.3588, 0.5888, 0.7419], ["Mg", 0.0739, 0.1985, 0.6713], ["Mg", 0.7037, 0.9388, 0.2897], ["O", 0.2998, 0.088, 0.6743], ["Mg", 0.0846, 0.7882, 0.3194], ["Mg", 0.9747, 0.7732, 0.5457], ["O", 0.8945, 0.3079, 0.8909], ["O", 0.8062, 0.2764, 0.5941], ["O", 0.4272, 0.05, 0.263], ["Mg", 0.2938, 0.499, 0.4309], ["Mg", 0.875, 0.1446, 0.5869], ["Mg", 0.8791, 0.643, 0.6407], ["O", 0.0687, 0.1918, 0.5956], ["Mg", 0.6504, 0.3948, 0.6879], ["O", 0.6591, 0.5152, 0.3027], ["Mg", 0.2584, 0.7365, 0.4119], ["Mg", 0.0364, 0.9985, 0.3237], ["O", 0.3954, 0.4417, 0.833], ["Mg", 0.7076, 0.8202, 0.5658], ["O", 0.5896, 0.6167, 0.5397], ["Mg", 0.6146, 0.2289, 0.7892], ["Mg", 0.2249, 0.995, 0.8238], ["Mg", 0.3901, 0.4706, 0.6934], ["Mg", 0.1685, 0.4256, 0.7503], ["Mg", 0.3911, 0.6046, 0.8242], ["Mg", 0.207, 0.286, 0.3539], ["Mg", 0.6008, 0.8977, 0.7755], ["Mg", 0.2629, 0.6726, 0.6206], ["O", 0.5409, 0.7925, 0.8398], ["O", 0.068, 0.8033, 0.7851], ["O", 0.9423, 0.2381, 0.7075], ["Mg", 0.5706, 0.863, 0.6597], ["Mg", 0.0531, 0.9315, 0.7381], ["Mg", 0.9406, 0.1027, 0.4582], ["O", 0.6151, 0.3587, 0.8449], ["Mg", 0.1879, 0.8985, 0.6417], ["O", 0.0029, 0.8071, 0.6779], ["Mg", 0.613, 0.1812, 0.615], ["Mg", 0.9431, 0.5882, 0.4507], ["O", 0.8768, 0.6991, 0.4814], ["Mg", 0.5669, 0.477, 0.8077], ["O", 0.3096, 0.2196, 0.5365], ["Mg", 0.366, 0.237, 0.6139], ["O", 0.4078, 0.1368, 0.7844], ["Mg", 0.6289, 0.3282, 0.4187], ["O", 0.7844, 0.3273, 0.2828], ["Mg", 0.3048, 0.1946, 0.7384], ["Mg", 0.814, 0.3005, 0.5142], ["O", 0.6702, 0.1996, 0.4537], ["O", 0.1547, 0.5409, 0.3963], ["O", 0.5141, 0.232, 0.3582], ["Mg", 0.0162, 0.8529, 0.439], ["O", 0.5478, 0.465, 0.7261], ["O", 0.3822, 0.4532, 0.3691], ["O", 0.8709, 0.4974, 0.6861], ["O", 0.749, 0.9806, 0.4268], ["O", 0.2934, 0.761, 0.5469], ["O", 0.8918, 0.0463, 0.3189], ["Mg", 0.8442, 0.3305, 0.7248], ["Mg", 0.9308, 0.2362, 0.3073], ["Mg", 0.2815, 0.0828, 0.2572], ["Mg", 0.3371, 0.061, 0.3793], ["O", 0.8345, 0.6831, 0.2327], ["O", 0.7229, 0.6654, 0.6509], ["O", 0.1604, 0.9232, 0.5675], ["O", 0.1072, 0.9306, 0.2715], ["Mg", 0.4463, 0.0457, 0.7122], ["Mg", 0.806, 0.0387, 0.7033], ["Mg", 0.2591, 0.9025, 0.5083], ["O", 0.9644, 0.0187, 0.7056], ["O", 0.664, 0.8375, 0.2252], ["O", 0.9655, 0.6152, 0.5807], ["O", 0.8526, 0.1507, 0.5119], ["Mg", 0.5955, 0.1804, 0.2964], ["O", 0.1443, 0.0928, 0.7876], ["O", 0.7242, 0.6716, 0.7991], ["O", 0.6584, 0.7672, 0.3232], ["Mg", 0.1068, 0.6007, 0.5333], ["Mg", 0.2128, 0.1523, 0.4521], ["Mg", 0.278, 0.3917, 0.2506], ["Mg", 0.4286, 0.4149, 0.5192], ["O", 0.5587, 0.3849, 0.4789], ["O", 0.3277, 0.0567, 0.4572], ["Mg", 0.1558, 0.5487, 0.319], ["Mg", 0.9945, 0.1352, 0.7768], ["Mg", 0.4694, 0.9058, 0.5755], ["O", 0.2676, 0.8657, 0.357], ["Mg", 0.2994, 0.7204, 0.7362], ["Mg", 0.4785, 0.3708, 0.3255], ["O", 0.224, 0.5931, 0.8604], ["Mg", 0.0235, 0.4377, 0.8321], ["H", 0.4555, 0.6153, 0.2103], ["H", 0.7099, 0.8798, 0.1932], ["H", 0.9189, 0.7681, 0.232], ["H", 0.392, 0.6682, 0.2756], ["H", 0.2485, 0.1184, 0.9157], ["H", 0.9341, 0.8864, 0.9051], ["H", 0.2358, 0.5967, 0.8982], ["H", 0.9273, 0.3037, 0.9252]]}, "structure_after_r2scan": {"lattice_angstrom": [[11.424, 0.0, 0.0], [-5.712, 9.894, 0.0], [0.0, 0.0, 25.335]], "sites_fractional": [["W", 0.1411, 0.7058, 0.0623], ["Se", 0.8044, 0.3734, 0.9987], ["Se", 0.8066, 0.3732, 0.1299], ["W", 0.3075, 0.0375, 0.0634], ["Se", 0.9732, 0.7046, 0.9965], ["Se", 0.9766, 0.7055, 0.129], ["W", 0.1402, 0.2046, 0.064], ["Se", 0.806, 0.8717, 0.9978], ["Se", 0.8091, 0.8696, 0.128], ["W", 0.3049, 0.5371, 0.0623], ["Se", 0.9734, 0.2028, 0.999], ["Se", 0.9725, 0.2047, 0.1299], ["W", 0.4727, 0.8729, 0.0626], ["Se", 0.138, 0.537, 0.9968], ["Se", 0.1401, 0.539, 0.1289], ["W", 0.4731, 0.3716, 0.0631], ["Se", 0.1398, 0.0378, 0.9983], ["Se", 0.1407, 0.0374, 0.1297], ["W", 0.639, 0.7038, 0.0628], ["Se", 0.3057, 0.37, 0.997], ["Se", 0.306, 0.372, 0.1292], ["W", 0.8054, 0.0375, 0.0639], ["Se", 0.4724, 0.705, 0.9965], ["Se", 0.4709, 0.7049, 0.127], ["W", 0.6396, 0.2051, 0.064], ["Se", 0.3071, 0.8725, 0.9963], ["Se", 0.3066, 0.871, 0.1295], ["W", 0.8067, 0.5406, 0.0638], ["Se", 0.4743, 0.2048, 0.9975], ["Se", 0.4729, 0.2051, 0.1298], ["W", 0.9744, 0.8702, 0.0631], ["Se", 0.6397, 0.5382, 0.9968], ["Se", 0.6388, 0.5382, 0.1294], ["W", 0.9724, 0.3717, 0.0636], ["Se", 0.641, 0.0398, 0.9973], ["Se", 0.6383, 0.0382, 0.1298], ["Mg", 0.9036, 0.7045, 0.8326], ["Mg", 0.6571, 0.6711, 0.2593], ["Mg", 0.7984, 0.4056, 0.867], ["O", 0.2329, 0.3034, 0.7166], ["O", 0.9813, 0.4517, 0.4853], ["O", 0.5925, 0.0983, 0.8532], ["O", 0.1179, 0.5689, 0.7681], ["O", 0.2872, 0.1477, 0.8824], ["Mg", 0.0239, 0.3706, 0.4247], ["O", 0.3102, 0.4816, 0.5084], ["Mg", 0.8662, 0.4211, 0.3414], ["Mg", 0.8144, 0.5223, 0.261], ["Mg", 0.0471, 0.6667, 0.7236], ["O", 0.3378, 0.6984, 0.2929], ["O", 0.5352, 0.0801, 0.5438], ["Mg", 0.7848, 0.154, 0.8448], ["O", 0.0015, 0.5892, 0.3038], ["O", 0.8899, 0.2771, 0.3698], ["Mg", 0.9518, 0.4482, 0.6183], ["O", 0.6138, 0.0253, 0.324], ["O", 0.8011, 0.0176, 0.8027], ["Mg", 0.7196, 0.1138, 0.3883], ["O", 0.3259, 0.2636, 0.2783], ["Mg", 0.7995, 0.8739, 0.3737], ["O", 0.1257, 0.2719, 0.4277], ["O", 0.9568, 0.5775, 0.8596], ["O", 0.8033, 0.4909, 0.3981], ["Mg", 0.6739, 0.6695, 0.7259], ["Mg", 0.7375, 0.8275, 0.8406], ["Mg", 0.6917, 0.5858, 0.4778], ["Mg", 0.212, 0.3771, 0.5748], ["Mg", 0.6085, 0.8011, 0.4502], ["O", 0.9029, 0.8701, 0.574], ["Mg", 0.432, 0.665, 0.5363], ["Mg", 0.2369, 0.2688, 0.8392], ["O", 0.1965, 0.1041, 0.3713], ["Mg", 0.5809, 0.5216, 0.6078], ["Mg", 0.4153, 0.8996, 0.3003], ["O", 0.5167, 0.9905, 0.6469], ["O", 0.6454, 0.2239, 0.7136], ["O", 0.576, 0.3361, 0.6179], ["O", 0.8256, 0.317, 0.8017], ["O", 0.1365, 0.7518, 0.4589], ["O", 0.1345, 0.3636, 0.294], ["Mg", 0.4512, 0.9085, 0.8453], ["O", 0.1343, 0.4899, 0.5975], ["Mg", 0.6623, 0.0454, 0.4955], ["O", 0.462, 0.7218, 0.6128], ["Mg", 0.7702, 0.6286, 0.366], ["O", 0.0445, 0.0073, 0.4767], ["Mg", 0.0926, 0.043, 0.5536], ["O", 0.3818, 0.4174, 0.6185], ["Mg", 0.4711, 0.18, 0.8669], ["O", 0.9442, 0.817, 0.3654], ["O", 0.6706, 0.8403, 0.7186], ["O", 0.0925, 0.3053, 0.8156], ["O", 0.279, 0.8791, 0.8648], ["O", 0.4551, 0.5604, 0.2379], ["O", 0.8928, 0.8402, 0.877], ["O", 0.4432, 0.8964, 0.762], ["O", 0.6705, 0.6846, 0.4175], ["O", 0.2184, 0.7488, 0.6769], ["Mg", 0.4705, 0.1854, 0.5045], ["O", 0.5912, 0.858, 0.5211], ["Mg", 0.144, 0.704, 0.8376], ["Mg", 0.5105, 0.641, 0.3663], ["O", 0.4254, 0.7019, 0.4229], ["Mg", 0.8799, 0.8742, 0.6492], ["O", 0.7636, 0.969, 0.6265], ["O", 0.3628, 0.5846, 0.7435], ["Mg", 0.0808, 0.1965, 0.6719], ["Mg", 0.7034, 0.9393, 0.29], ["O", 0.3065, 0.0848, 0.6741], ["Mg", 0.093, 0.7863, 0.3163], ["Mg", 0.9796, 0.7669, 0.5447], ["O", 0.8945, 0.3058, 0.894], ["O", 0.8136, 0.2731, 0.5937], ["O", 0.432, 0.0483, 0.2564], ["Mg", 0.293, 0.4934, 0.4299], ["Mg", 0.8814, 0.1403, 0.5865], ["Mg", 0.8835, 0.6392, 0.6405], ["O", 0.0749, 0.1862, 0.5961], ["Mg", 0.6553, 0.3912, 0.6885], ["O", 0.6635, 0.5241, 0.3043], ["Mg", 0.267, 0.7338, 0.4084], ["Mg", 0.0425, 0.9934, 0.3226], ["O", 0.4002, 0.4383, 0.8351], ["Mg", 0.7109, 0.815, 0.5662], ["O", 0.5934, 0.6111, 0.539], ["Mg", 0.6194, 0.2265, 0.7902], ["Mg", 0.2281, 0.989, 0.824], ["Mg", 0.3949, 0.4656, 0.6956], ["Mg", 0.1714, 0.4217, 0.7519], ["Mg", 0.3961, 0.6014, 0.8255], ["Mg", 0.2159, 0.2825, 0.3528], ["Mg", 0.6063, 0.8939, 0.7766], ["Mg", 0.2706, 0.6686, 0.6208], ["O", 0.5452, 0.7899, 0.8416], ["O", 0.0704, 0.7991, 0.7867], ["O", 0.9491, 0.2364, 0.709], ["Mg", 0.5777, 0.8598, 0.6594], ["Mg", 0.0508, 0.924, 0.7395], ["Mg", 0.9452, 0.0981, 0.4578], ["O", 0.6195, 0.3576, 0.8461], ["Mg", 0.1926, 0.8944, 0.6415], ["O", 0.0079, 0.8032, 0.6783], ["Mg", 0.6198, 0.1791, 0.6141], ["Mg", 0.9539, 0.5839, 0.448], ["O", 0.885, 0.6929, 0.4793], ["Mg", 0.5717, 0.4756, 0.8086], ["O", 0.3167, 0.2181, 0.5364], ["Mg", 0.3718, 0.2341, 0.6144], ["O", 0.4114, 0.1338, 0.7859], ["Mg", 0.6366, 0.3236, 0.4183], ["O", 0.772, 0.3347, 0.2757], ["Mg", 0.3064, 0.1863, 0.7388], ["Mg", 0.8239, 0.2981, 0.5136], ["O", 0.6815, 0.1972, 0.4521], ["O", 0.1584, 0.5383, 0.3923], ["O", 0.5198, 0.2285, 0.3572], ["Mg", 0.0252, 0.8496, 0.438], ["O", 0.5553, 0.4638, 0.7273], ["O", 0.3886, 0.4459, 0.3702], ["O", 0.8763, 0.4942, 0.6865], ["O", 0.7556, 0.9787, 0.4245], ["O", 0.2998, 0.7559, 0.5464], ["O", 0.8962, 0.0378, 0.3165], ["Mg", 0.8498, 0.328, 0.7263], ["Mg", 0.9468, 0.2269, 0.3067], ["Mg", 0.2872, 0.0827, 0.2575], ["Mg", 0.345, 0.0585, 0.3794], ["O", 0.8268, 0.6853, 0.227], ["O", 0.7274, 0.6629, 0.6509], ["O", 0.1656, 0.9178, 0.5666], ["O", 0.1115, 0.9282, 0.2685], ["Mg", 0.4538, 0.0427, 0.712], ["Mg", 0.8112, 0.0367, 0.7022], ["Mg", 0.2656, 0.8973, 0.5075], ["O", 0.9686, 0.0156, 0.7055], ["O", 0.6446, 0.8373, 0.2256], ["O", 0.9708, 0.6101, 0.5805], ["O", 0.8584, 0.1453, 0.5118], ["Mg", 0.5964, 0.1786, 0.2926], ["O", 0.1455, 0.0859, 0.7885], ["O", 0.7302, 0.671, 0.8003], ["O", 0.6575, 0.7699, 0.323], ["Mg", 0.1132, 0.5941, 0.5331], ["Mg", 0.2176, 0.1487, 0.4505], ["Mg", 0.2883, 0.3937, 0.2505], ["Mg", 0.4349, 0.4125, 0.5172], ["O", 0.5659, 0.3813, 0.4778], ["O", 0.333, 0.054, 0.4567], ["Mg", 0.1558, 0.5467, 0.3148], ["Mg", 0.998, 0.1327, 0.7773], ["Mg", 0.4761, 0.9032, 0.5751], ["O", 0.2746, 0.8662, 0.3543], ["Mg", 0.3052, 0.7174, 0.7371], ["Mg", 0.487, 0.3688, 0.3253], ["O", 0.228, 0.5883, 0.8616], ["Mg", 0.0279, 0.434, 0.8345], ["H", 0.4597, 0.6276, 0.2135], ["H", 0.6788, 0.8848, 0.1931], ["H", 0.9124, 0.7693, 0.2299], ["H", 0.3913, 0.6688, 0.2734], ["H", 0.2481, 0.1119, 0.9164], ["H", 0.9512, 0.8977, 0.9042], ["H", 0.2429, 0.5963, 0.8993], ["H", 0.9304, 0.3038, 0.9279]]}, "definitions": "The barrier for holes is the channel's valence edge less the insulator's, and that for electrons is the insulator's conduction edge less the channel's. By our own rule, the glass's valence edge passes over one filled level for every 20 anions, which in oxides usually puts it 0.2 to 0.7 eV under the highest, and with nitrogen can put it further. Its conduction edge passes over up to as many empty levels that are spread over fewer than ten atoms.", "run_times": ["r²SCAN and HSE06 on the channel in our DFT code, 2 runs (3 to 12 atoms): 24 to 45 s each on 16 vCPUs (AMD EPYC, Intel Xeon).", "melt, quench and vibrations of the glass with PET-MAD, 6 runs (132 atoms): 2,167 to 2,276 s each on 4 vCPUs (AMD EPYC).", "r²SCAN relaxation of the glass in our DFT code, 6 runs (132 atoms): 111 to 925 s each on 16 vCPUs (AMD EPYC, Intel Xeon).", "levels of the glass in our DFT code, once with HSE06 and twice with dielectric-dependent PBE0, 6 runs (132 atoms): 323 to 548 s each on 16 vCPUs (AMD EPYC).", "melt and quench of the film with PET-MAD, 16 runs (168 atoms): 2,669 to 4,823 s each on 4 vCPUs (AMD EPYC).", "relaxation of the sheet on the film with PET-MAD and D3, 16 runs (204 atoms): 609 to 923 s each on 4 vCPUs (AMD EPYC).", "r²SCAN+rVV10 relaxation of the stack in our DFT code, 16 runs (204 atoms): 79 to 272 s each on 16 vCPUs (AMD EPYC, Intel Xeon)."]}